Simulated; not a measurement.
{"material": "amorphous SiO₂/largely crystalline HfO₂ with an oxide layer of 50% Ce and 50% Gd", "family": "dipole layers between amorphous silica and largely crystalline hafnia", "design": {"dopant": "Ce", "codopant": "Gd", "share": 50}, "added_cations_1e14_per_cm2": {"Ce": 3.63, "Gd": 3.63}, "method": "Learned potentials made this structure. NEP89 quenched the two films, and PET-MAD relaxed them, and then, with every mass set to 25 u, melted the middle of the stack at 5000 K, held it at 3200 K for 4.5 ps, cooled it to 1400 K in 9 ps and then to 100 K, and relaxed it. r²SCAN in VASP at 420 eV (PAW, Γ point, dipole correction) then relaxed it for up to 12 steps, towards 0.12 eV/Å. Atoms tagged 0 stayed where the potentials put them, and those tagged 2 moved as one body. A threshold shift is the vacuum step of a blank, which is the same stack with a layer of HfO₂, less this stack's. The learned potential is poor for open 4f shells, so it melted Y in place of Gd, and only the DFT relaxation tells the two apart. There Gd is trivalent, with its 4f electrons held in the core, so their levels are left out of the gap. Our DFT code has no PAW file of Eu, Gd or Yb with 4f in the core, so VASP calculated these cells. The undoped ones are our DFT code's.", "check_against_measurements": "This method missed its check: for six elements, differences between mean shifts were 0.32 V off, where 0.25 was allowed and predicting no change gives 0.44. That supports a large change's direction, and not its size. The other quantities are unchecked. No measured shift was compared for Ce. Measured with Gd alone, in other stacks: about −0.35 V from a cap of unknown dose, though +0.11 V without the gate's silicon overlayer (Caraveo-Frescas et al., Applied Physics Letters, 2012).", "limits": "There is no silicon channel, gate metal or fixed charge, and the layer was put at the interface by hand. The potentials have no explicit long-range electrostatics. PET-MAD's energies favour large dipoles more than r²SCAN's do, so it probably exaggerates differences between layers. The slab's free faces can set its gap. The melt's height is fixed by an assumed volume for each oxide, which the added thickness mostly repeats.", "note": "This is one small glass. Its step scatters from glass to glass by 0.6 to 1.2 V, depending on the layer, so only the mean of many is a prediction. A state's shares are of its weight inside VASP's PAW spheres, and another division would give other shares.", "zero_of_the_shifts": "The blank only adds HfO₂ to HfO₂, which should shift nothing, yet its vacuum step lies 0.26 ± 0.05 V from that of the stack with no layer, for an unknown cause. So the zero of these shifts is unsure by about that much, and those from the blank were mostly more negative than the measured ones.", "threshold_shift_of_all_cells_V": {"mean": -0.372, "standard_error": 0.061, "cells": 125, "mean_from_the_stack_with_no_layer": -0.116}, "r2SCAN": {"vacuum_step_hafnia_less_silica_eV": -1.403, "slab_gap_eV": 1.704, "highest_filled_state_shares": {"Si": 0.0, "O": 0.86, "Hf": 0.0, "Gd": 0.13, "Ce": 0.0}, "lowest_empty_state_shares": {"Si": 0.0, "O": 0.01, "Hf": 0.0, "Gd": 0.0, "Ce": 0.98}, "threshold_shift_V": -0.376, "largest_force_left_eV_per_angstrom": 0.21, "dopants": {"Ce": {"effective_coordination_number": 6.17, "oxygen_bond_angstrom": 2.27, "share_of_its_oxygens_on_Si": 0.11, "share_of_its_oxygens_on_Hf": 0.72}, "Gd": {"effective_coordination_number": 4.29, "oxygen_bond_angstrom": 2.218, "share_of_its_oxygens_on_Si": 0.33, "share_of_its_oxygens_on_Hf": 0.4}}, "Si_O_Si_bridges": 45, "oxygens_on_one_Si": 6, "O_O_bonds": 0}, "structure_from_the_learned_potentials": {"cell_angstrom": [10.5, 10.5, 30.0], "elements": "Si O O Si O O O O O O O O O O Si O O O O Si O Si O Si O O O Si O O Si O Si Si O O O O O Si O O Si Si Si Si Si O O O O O O Si Si O O O Si Si Si Si O O O O O O Si Si O O O O O Hf O O Hf Hf O O O Hf Hf O Hf O Hf O O Hf O O O O O O O O O O Hf Hf O Hf O Hf Hf Hf O O Hf O O O O O O O O Hf O O O O O O Hf O O Hf O Hf Hf O Hf O Hf Hf Hf O O O Gd O O O O O Gd Ce O O O O O Gd Ce Gd Ce O O O O Ce", "tags": "0110000011001011011111110101001001100110111010111110011011000011000001101222211212122212221112222212212111211111211122111211212112221111222121221111111111111111111111", "positions_angstrom": [[5.218, 5.362, 8.204], [0.879, 5.552, 11.93], [7.894, 3.799, 9.413], [4.324, 3.213, 6.315], [1.137, 1.319, 6.131], [6.629, 0.207, 6.333], [0.399, 10.289, 8.285], [4.559, 6.758, 7.645], [2.311, 3.796, 10.432], [4.926, 1.293, 12.745], [2.836, 3.386, 5.673], [2.194, 7.564, 6.861], [1.066, 9.092, 10.238], [7.838, 1.337, 8.45], [1.349, 2.866, 9.544], [9.302, 5.838, 10.348], [4.456, 1.588, 6.444], [9.021, 8.937, 10.05], [5.748, 6.649, 11.976], [8.853, 1.367, 12.351], [5.295, 5.328, 9.813], [4.425, 9.788, 9.62], [3.432, 0.032, 10.633], [5.982, 2.323, 12.073], [0.028, 6.51, 5.712], [9.112, 10.28, 12.371], [10.154, 7.907, 7.866], [9.806, 5.956, 11.922], [5.563, 3.87, 5.439], [4.366, 4.037, 7.738], [4.617, 10.448, 13.656], [4.326, 9.26, 6.492], [7.028, 4.199, 6.141], [9.28, 4.654, 9.256], [9.678, 7.576, 12.242], [3.38, 8.829, 8.857], [7.637, 2.713, 6.349], [5.54, 8.872, 10.377], [3.946, 4.603, 16.847], [1.472, 2.885, 6.409], [3.501, 5.502, 11.849], [7.306, 8.617, 12.34], [5.781, 8.257, 11.848], [0.607, 7.782, 6.543], [2.166, 4.564, 11.877], [0.201, 0.11, 6.664], [8.848, 8.838, 11.687], [1.298, 1.37, 10.117], [9.911, 4.554, 15.779], [8.914, 5.072, 12.911], [4.748, 9.016, 12.85], [1.792, 2.91, 8.001], [9.182, 0.542, 6.352], [5.029, 5.297, 11.417], [7.723, 2.231, 9.763], [9.522, 5.233, 7.762], [6.294, 1.975, 10.519], [1.465, 0.082, 12.361], [10.381, 8.952, 9.098], [7.81, 1.194, 6.849], [5.103, 0.162, 6.885], [3.623, 8.076, 7.431], [10.401, 3.559, 9.589], [8.873, 1.763, 10.795], [5.194, 0.178, 8.493], [0.514, 9.245, 5.828], [6.644, 5.122, 7.436], [0.252, 3.848, 5.936], [9.777, 5.136, 6.175], [1.785, 10.477, 10.823], [2.182, 3.506, 13.056], [8.309, 4.967, 5.453], [1.759, 4.757, 18.886], [5.495, 8.516, 22.736], [5.496, 5.797, 22.552], [1.998, 7.051, 24.134], [1.998, 5.798, 22.552], [3.77, 1.965, 20.377], [9.017, 6.141, 20.478], [5.493, 1.796, 24.125], [7.28, 2.019, 20.63], [3.743, 0.503, 24.49], [0.261, 9.938, 20.824], [7.244, 9.634, 23.022], [0.246, 4.389, 23.04], [1.992, 3.271, 22.743], [3.789, 8.715, 19.183], [7.242, 2.943, 24.56], [8.992, 1.796, 24.128], [8.995, 3.274, 22.747], [1.683, 2.116, 18.697], [7.272, 8.751, 15.057], [8.968, 10.065, 18.921], [7.244, 8.198, 24.556], [1.988, 0.547, 22.539], [8.999, 5.802, 22.558], [8.992, 0.549, 22.539], [1.997, 8.518, 22.736], [0.246, 7.196, 20.625], [0.243, 2.942, 24.561], [5.493, 0.545, 22.538], [9.163, 4.84, 18.907], [3.745, 4.386, 23.032], [2.019, 0.909, 20.441], [0.221, 4.673, 20.95], [5.47, 6.073, 20.485], [3.747, 8.199, 24.555], [2.051, 6.062, 20.412], [7.345, 3.558, 19.036], [0.236, 3.43, 19.323], [7.253, 7.243, 20.594], [3.717, 4.753, 20.866], [5.496, 7.05, 24.135], [5.554, 7.457, 18.69], [3.926, 9.27, 17.13], [5.561, 4.789, 18.961], [7.242, 0.501, 24.495], [3.748, 5.754, 24.507], [5.582, 10.074, 18.994], [7.292, 9.931, 20.873], [3.777, 9.95, 20.884], [3.746, 9.634, 23.018], [7.325, 4.684, 20.824], [7.202, 9.377, 16.989], [7.246, 5.755, 24.512], [2.105, 10.035, 18.975], [8.996, 8.52, 22.744], [7.292, 4.513, 17.116], [8.984, 0.898, 20.459], [5.496, 3.27, 22.74], [0.253, 5.755, 24.515], [1.992, 1.796, 24.127], [0.233, 1.994, 20.775], [5.53, 0.96, 20.467], [7.279, 8.74, 19.167], [7.2, 6.884, 15.683], [0.247, 9.636, 23.02], [0.24, 0.501, 24.495], [8.998, 7.053, 24.14], [0.33, 8.693, 19.167], [7.245, 4.388, 23.037], [5.822, 2.194, 18.607], [3.743, 2.944, 24.556], [0.25, 8.199, 24.554], [1.535, 1.641, 13.738], [7.653, 1.603, 16.126], [0.357, 9.306, 17.178], [0.711, 1.183, 15.802], [9.059, 2.265, 18.762], [9.851, 2.104, 13.364], [8.654, 3.638, 14.466], [3.626, 3.436, 18.481], [3.821, 7.243, 20.629], [9.01, 7.506, 18.72], [2.056, 7.546, 18.893], [9.006, 9.463, 15.024], [5.606, 3.914, 12.128], [8.96, 5.934, 16.92], [5.701, 0.712, 16.897], [5.6, 5.885, 17.026], [2.262, 10.488, 16.686], [3.259, 0.209, 14.471], [5.851, 10.23, 14.728], [7.394, 2.029, 12.902], [3.816, 1.619, 16.913], [9.286, 0.367, 16.674]]}, "structure_after_r2SCAN": {"cell_angstrom": [10.5, 10.5, 30.0], "elements": "Si O O Si O O O O O O O O O O Si O O O O Si O Si O Si O O O Si O O Si O Si Si O O O O O Si O O Si Si Si Si Si O O O O O O Si Si O O O Si Si Si Si O O O O O O Si Si O O O O O Hf O O Hf Hf O O O Hf Hf O Hf O Hf O O Hf O O O O O O O O O O Hf Hf O Hf O Hf Hf Hf O O Hf O O O O O O O O Hf O O O O O O Hf O O Hf O Hf Hf O Hf O Hf Hf Hf O O O Gd O O O O O Gd Ce O O O O O Gd Ce Gd Ce O O O O Ce", "tags": "0110000011001011011111110101001001100110111010111110011011000011000001101222211212122212221112222212212111211111211122111211212112221111222121221111111111111111111111", "positions_angstrom": [[5.218, 5.362, 8.204], [0.977, 5.694, 11.791], [7.965, 3.802, 9.423], [4.324, 3.213, 6.315], [1.137, 1.319, 6.131], [6.629, 0.207, 6.333], [0.399, 10.289, 8.285], [4.559, 6.758, 7.645], [2.396, 3.849, 10.386], [5.134, 1.417, 12.786], [2.836, 3.386, 5.673], [2.194, 7.564, 6.861], [1.073, 9.099, 10.227], [7.838, 1.337, 8.45], [1.395, 2.902, 9.555], [9.318, 5.911, 10.334], [4.456, 1.588, 6.444], [9.023, 9.037, 10.039], [5.809, 6.729, 11.999], [8.997, 1.498, 12.382], [5.36, 5.371, 9.804], [4.43, 9.792, 9.624], [3.444, 0.052, 10.626], [6.162, 2.464, 12.101], [0.028, 6.51, 5.712], [9.052, 10.356, 12.476], [10.154, 7.907, 7.866], [9.901, 6.066, 11.88], [5.563, 3.87, 5.439], [4.366, 4.037, 7.738], [5.012, 10.591, 13.757], [4.326, 9.26, 6.492], [7.028, 4.199, 6.141], [9.321, 4.693, 9.27], [9.77, 7.693, 12.208], [3.38, 8.829, 8.857], [7.637, 2.713, 6.349], [5.548, 8.923, 10.431], [4.907, 5.195, 16.753], [1.472, 2.885, 6.409], [3.577, 5.61, 11.786], [7.402, 8.654, 12.326], [5.854, 8.332, 11.902], [0.607, 7.782, 6.543], [2.244, 4.685, 11.793], [0.201, 0.11, 6.664], [8.901, 8.934, 11.664], [1.33, 1.415, 10.172], [10.731, 4.933, 15.6], [9.099, 5.193, 12.94], [4.945, 9.153, 12.973], [1.792, 2.91, 8.001], [9.182, 0.542, 6.352], [5.113, 5.384, 11.407], [7.812, 2.231, 9.769], [9.522, 5.233, 7.762], [6.405, 2.019, 10.562], [1.508, 0.021, 12.369], [10.381, 8.952, 9.098], [7.81, 1.194, 6.849], [5.103, 0.162, 6.885], [3.623, 8.076, 7.431], [10.468, 3.636, 9.636], [8.984, 1.75, 10.786], [5.194, 0.178, 8.493], [0.514, 9.245, 5.828], [6.644, 5.122, 7.436], [0.252, 3.848, 5.936], [9.777, 5.136, 6.175], [1.805, 10.476, 10.822], [2.254, 3.658, 12.999], [8.309, 4.967, 5.453], [2.772, 5.326, 18.823], [6.51, 9.22, 22.634], [6.512, 6.501, 22.449], [3.014, 7.756, 24.031], [3.013, 6.502, 22.449], [4.748, 2.583, 20.248], [10.006, 6.74, 20.355], [6.508, 2.5, 24.023], [8.264, 2.665, 20.532], [4.758, 1.207, 24.387], [1.207, 10.597, 20.749], [8.259, 10.338, 22.92], [1.261, 5.093, 22.937], [3.008, 3.975, 22.641], [4.757, 9.345, 19.14], [8.257, 3.647, 24.457], [10.007, 2.5, 24.025], [10.01, 3.978, 22.644], [2.643, 2.669, 18.57], [8.106, 9.234, 14.875], [9.898, 10.645, 18.852], [8.259, 8.902, 24.453], [3.004, 1.252, 22.436], [10.014, 6.506, 22.455], [10.007, 1.253, 22.436], [3.012, 9.222, 22.633], [1.236, 7.806, 20.548], [1.258, 3.647, 24.458], [6.508, 1.249, 22.435], [10.147, 5.43, 18.762], [4.76, 5.09, 22.93], [2.994, 1.557, 20.372], [1.201, 5.311, 20.836], [6.459, 6.688, 20.378], [4.762, 8.904, 24.452], [3.051, 6.677, 20.317], [8.312, 4.13, 18.934], [1.213, 4.04, 19.218], [8.241, 7.865, 20.525], [4.736, 5.399, 20.774], [6.511, 7.754, 24.032], [6.518, 8.046, 18.624], [4.834, 10.025, 17.158], [6.587, 5.38, 18.858], [8.257, 1.206, 24.392], [4.764, 6.459, 24.404], [6.581, 10.639, 18.95], [8.288, 10.589, 20.792], [4.794, 10.611, 20.801], [4.761, 10.338, 22.916], [8.347, 5.321, 20.713], [8.06, 9.846, 16.856], [8.261, 6.459, 24.41], [3.045, 10.608, 19.004], [10.011, 9.225, 22.642], [8.255, 5.011, 16.922], [9.964, 1.525, 20.363], [6.511, 3.974, 22.638], [1.268, 6.459, 24.413], [3.007, 2.5, 24.024], [1.227, 2.641, 20.68], [6.527, 1.582, 20.358], [8.247, 9.316, 19.116], [8.132, 7.413, 15.495], [1.262, 10.34, 22.918], [1.256, 1.205, 24.393], [10.013, 7.757, 24.038], [1.303, 9.288, 19.141], [8.26, 5.092, 22.935], [6.801, 2.746, 18.507], [4.758, 3.648, 24.453], [1.265, 8.903, 24.451], [1.848, 1.695, 13.616], [8.415, 2.009, 16.002], [1.336, 9.903, 17.176], [1.345, 1.752, 15.816], [10.036, 2.862, 18.691], [10.091, 2.153, 13.354], [9.201, 3.873, 14.666], [4.631, 4.012, 18.369], [4.815, 7.872, 20.554], [9.985, 8.101, 18.655], [3.039, 8.146, 18.828], [9.9, 9.815, 14.992], [5.703, 4.023, 12.123], [9.965, 6.466, 16.689], [6.545, 1.146, 16.817], [6.567, 6.482, 16.896], [3.076, 11.306, 16.8], [3.67, 0.403, 14.592], [6.399, 10.458, 14.656], [7.588, 2.234, 12.91], [4.753, 2.265, 16.772], [10.107, 0.728, 16.599]]}, "run_times": ["melt and quench of 2 cells with the learned potential PET-MAD, 64 runs (166 atoms): 2,301 to 6,951 s each on 4 vCPUs (AMD EPYC, Intel Xeon).", "r²SCAN relaxation in VASP, 128 runs (166 atoms): 1,410 to 22,341 s each on 16 vCPUs (AMD EPYC, Intel Xeon).", "HSE06 single point in VASP, 4 runs (166 atoms): 1,555 to 2,785 s each on 16 vCPUs (AMD EPYC, Intel Xeon)."]}